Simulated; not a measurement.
{"formula": "CaCu2F8", "space_group": "I422", "property": "Bader charges", "method": {"name": "r²SCAN, with Bader's analysis of the density", "program": "our DFT code", "known_error": "In our tests on over 100 crystals, our DFT code's and VASP's mean charges of an element differed by 0.01 e in the median, and by about 0.3 e at most, in perchlorates, where our DFT code's match a calculation with all the electrons."}, "notes": ["A Bader charge is not an oxidation state: in a salt it's usually smaller, and in an alloy it also counts how the atoms share the space.", "Our own script averages the atoms' charges, and gives any maximum of the density on a bond between two like atoms of a non-metal or metalloid to those atoms.", "The remaining notes are on the crystal's structure and ground state.", "In our tests on oxides and fluorides of Cu or Ag that is beyond divalent, the gap in r²SCAN was typically 45 to 65% narrower than HSE06's, which may itself be too wide."], "structure": {"cell": {"a": 5.328, "c": 10.213}, "sites": [["Ca", "2a", 0, 0, 0], ["Cu", "4d", 0, 0.5, 0.25], ["F", "16k", 0.1607, 0.327, 0.8698]], "relaxed_in": "r²SCAN", "starting_structure": "a calculated one from the Open Quantum Materials Database"}, "values": {"mean_charges_e": {"Ca": 1.72, "Cu": 1.6, "F": -0.62}, "mean_basin_volumes_Å3": {"Ca": 11.3, "Cu": 8.9, "F": 14.1}}, "ground_state": {"method": "r²SCAN", "program": "our DFT code", "energy_above_hull_meV_per_atom": 75, "magnetic_order": "none"}, "notes_on_the_results": {"notes": ["The basins leave out 2% of the cell, where the density is under 0.001 electrons per bohr³.", "The remaining notes are on the crystal's structure and ground state.", "The crystal's relaxation began in space group P1 with 11 atoms in the primitive cell, and ended within 0.03 Å of the higher symmetry of space group I422."]}, "run_times": {"this_property": ["Our DFT code, r²SCAN single point with Bader charges (11 atoms, 245 k-points): 26 s on 4 vCPUs (AMD EPYC)."]}}